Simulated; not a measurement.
{"formula": "ZnNb2Se4", "space_group": "C2/m", "property": "orbital make-up of the electronic states", "method": {"name": "r²SCAN, with Löwdin's projections of the states", "program": "our DFT code", "known_error": "In our tests on 61 crystals, our DFT code and VASP agreed within 0.05 eV on a centre and 1 point on a share nine times in ten, but another choice of orbitals often changes a share by 10 to 60% of itself, and typically moves a centre by 0.1 eV, or by 0.3 for an early metal's d and 0.7 for a metal's p."}, "notes": ["Our DFT code projects the states on free atoms' orbitals, made orthogonal by Löwdin's method, and our own script averages over energy, so counts and shares are approximate.", "A shell's centre is the mean energy of the middle 80% of its filled states, over all its element's atoms, and its marks are the means around their 10% and 90% points. Its count includes its share of the bonds, so a formally empty shell has one too.", "In our tests against measurement (in arXiv:1505.05245 and arXiv:2007.11150), r²SCAN put the d states of Zn and Cd 1.6 to 3.2 eV too high.", "Energies are from the Fermi level, and states are counted down to −17 eV. A shell may have gaps between its marks, so its centre is a mean and needn't be a level. Weight in a distant band can pull a mark far out, and the centre too.", "Densities of states are of both spins, and are converged to about 5%, except beside narrow peaks and in dips. Those at the Fermi level are averaged over about 0.1 eV, so beside a steep edge they take in its tail.", "The rest of the states lies in shells that aren't named, such as most elements' outer s, or in no orbital, as between the atoms. Most metals' empty p shells aren't projected on, so their neighbours' counts and shares take in part of that weight.", "These states are calculated without spin–orbit coupling, which would split Se 4p."], "structure": {"cell": {"a": 14.097, "b": 3.548, "c": 6.342, "beta": 116.94}, "sites": [["Zn", "2a", 0, 0, 0], ["Nb", "4i", 0.2539, 0, 0.3184], ["Se", "4i", 0.1037, 0, 0.4512], ["Se", "4i", 0.36, 0, 0.0235]], "relaxed_in": "r²SCAN", "starting_structure": "a calculated one from the Alexandria database"}, "values": {"filled_shells": {"Zn 3d": {"electrons_per_atom": 10.0, "centre_eV": -7.69, "lower_mark_eV": -7.8, "upper_mark_eV": -7.4}, "Nb 4d": {"electrons_per_atom": 4.2, "centre_eV": -2.64, "lower_mark_eV": null, "upper_mark_eV": -0.4}, "Se 4p": {"electrons_per_atom": 4.5, "centre_eV": -3.57, "lower_mark_eV": -5.8, "upper_mark_eV": -1.5}}, "states_at_the_fermi_level_per_eV_per_atom": 0.35, "mean_states_per_eV_per_atom_in_ranges_from_the_fermi_level": {"−1.5 to 0 eV": 0.46, "−0.3 to 0 eV": 0.35, "0 to 0.3 eV": 0.26, "0 to 1.5 eV": 0.25}, "shares_at_the_fermi_level_percent": {"Nb 4d": 75, "Se 4p": 22, "the rest": 3}, "states_at_the_fermi_level_per_eV_per_atom_of_its_element": {"Zn 3d": 0.006, "Nb 4d": 0.92, "Se 4p": 0.14}}, "ground_state": {"method": "r²SCAN", "program": "our DFT code", "energy_above_hull_meV_per_atom": 102, "magnetic_order": "none"}, "notes_on_the_results": {"notes": ["Part of Nb 4d lies far down, among the s bands, which pull its lower mark down to −7.8 eV, so that isn't given as a value.", "Within 1.5 eV of the Fermi level the density of states, per eV and atom and averaged over about 0.1 eV, is highest (0.77) at −0.70 eV. It stays above half of that from −1.18 to −0.28 eV. Within 1.5 eV of the Fermi level it is lowest (0.11) at +0.75 eV."]}, "run_times": {"this_property": ["Our DFT code, r²SCAN single point with density of states (7 atoms, 600 k-points, 4,332-point k-mesh for the density of states): 75 s on 16 vCPUs (Intel Xeon)."]}}